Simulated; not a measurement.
{"capacitor": "A film of tetragonal (P4mm) PbZr₀.₅Ti₀.₅O₃ (001), 17 cation planes thick, ending in PbO, at the polar bulk's lattice, between Rh(001) electrodes", "model": "It's a periodic stack at 0 K, which starts as one domain with abrupt, coherent interfaces, though the search may move their outermost anions. One slab of the electrode joins the film's top to the next image's bottom, which shorts the capacitor. The cell's area is 31.8 Å², each plane has 2 of the film's cations, and the electrodes are strained onto it. The alloy is one ordered arrangement, with the same composition in every layer, so its gap can differ from a random alloy's. All but three planes at each face of the film move sideways as one, so in its middle the octahedra can't tilt, nor the film polarise in its plane. Each electrode is centred on the fourfold axis of a simple perovskite's cell, and the stack is held to whatever symmetry it has.", "method": "Plane-wave PAW DFT in VASP 6.6.1 at 520 eV, with 8 irreducible k-points, Gaussian smearing of 0.15 eV and no spin. For each face the learned potential PET-MAD proposed structures, from the registries that keep a simple perovskite's fourfold axis, at one orientation of the electrode. Where it found several low ones, they were ranked by three DFT steps each, in a film of 9 cation planes whose middle was held as in the bulk. The whole stack's atoms and its third cell vector were then relaxed in r²SCAN+rVV10, with PET-MAD proposing the steps. Every other method is a single point on that structure. A barrier is the distance from the Fermi level to the film's band edge, extrapolated to its outermost cations along the straight line of the electrostatic potential at its middle's atoms, whose slope is the field. In a polar (001) fluorite that line is fitted with a tail from each face, which falls to 31% a plane, so its field is the one that the middle would have without the faces' distortions. r²SCAN+rVV10's edges are those of a crystal that repeats the film's middle, on a Γ-centred mesh and without spin–orbit coupling. Each other method's edges are those, moved by its difference from r²SCAN+rVV10 in the bulk. r²SCAN+rVV10, PBEsol, LDA and RPBE, whose gaps are too small, are each self-consistent in the whole stack, as is TASK, whose gap is wider. The values with HSE06's edges keep r²SCAN+rVV10's potential and Fermi level in the stack. HSE06's shift of the bulk's edges is calculated with the PAW file Pb_d, and everything else with Pb_d_GW. The polarisation is the Berry phase of the crystal that repeats the middle, and the displacement field adds the electrons' response to the film's field, by PBEsol's optical permittivity. A layer's offset is null where it lacks a fifth or more of the bulk's anions. A contact is a pair within 1.2 times the sum of its covalent radii, and isn't a bond where anions lie between two metals.", "known_errors": "These ideal interfaces miss our marks against measured ones, which are rough, oxidised and full of defects. Our 52 barriers with HSE06's edges are a mean of 0.6 eV (28%) off, counting three that we couldn't calculate as wholly wrong, and their changes between electrodes 0.47 eV (94%), with 71% of signs right. In GaN the Fermi level always came out too near the valence band, by up to 1.2 eV. In our own tests, HSE06 in the whole stack differed from its edges alone by a mean of 0.15 eV, and by up to 0.7 (25%). An electrode twice as thick moved two stacks' barriers by up to 0.07 eV (3%), and Quantum ESPRESSO matched VASP's PBEsol barriers to a mean of 0.01 eV (under 1%). The barriers' changes on switching also miss our mark. Eight are a mean of 0.7 eV (130%) from measured ones, which is worse than guessing no change. SrRuO₃'s screening length on BaTiO₃ is 2.1 and 3.4 times two measured ones. An electrode twice as thick moved two stacks' changes by 0.05 eV (14 and 10%). Faces of nearly the same energy can have very different barriers, and the search can miss a lower one. Between HfO₂, Hf₀.₅Zr₀.₅O₂ and ZrO₂ on one electrode, beyond the usual shift between those films, 30% of the barriers differed by over 0.25 eV (14% of their mean), and the worst by 2.5 eV, which can reverse the change on switching. So such a difference may come from the face that was found, and not from the film or electrode.", "numerical_checks": "The relaxation took 11 DFT points, and left a largest force of 0.011 eV/Å. A single point with spin ended with no moment over 0.05 µB. A finer k-mesh moves PBEsol's barriers by up to 0.012 eV (0.5% of its gap), and the voltage across the film from 0.027 to 0.038 V (by 41%).", "doubts": ["The electrode is strained by up to 6.0%.", "Some of these results are doubtful; see the notes after them."], "the_film's_bulk": {"lattice": "stress-free", "atoms_in_its_cell": 10, "that_cell's_r²SCAN+rVV10_edges_A": [5.64, 5.64, 4.257], "angles_deg": [90.0, 90.0, 90.0], "gaps_eV": {"r²SCAN+rVV10": 2.8, "PBEsol": 2.39, "LDA": 2.34, "RPBE": 2.49, "TASK": 3.41, "HSE06": 3.51}, "the_polar_phase's_r²SCAN+rVV10_polarisation_across_the_film_uC_per_cm2": 84.5, "its_PBEsol_optical_permittivity": 6.25}, "the_electrodes": {"crystal": "fcc Rh", "face": "Rh(001)", "r²SCAN+rVV10_bulk_a_b_c_A": [3.795, 3.795, 3.795], "principal_strains_to_fit_the_film_percent": [-6.0, -6.0], "atomic_planes": 5, "atoms_in_its_first_plane": {"Rh": 5}}, "on_switching": {"about": "The downward state is the upward one inverted. Each electrode starts from one registry in both polarities, but this stack has no rotation axis to hold it, so its faces can slide and distort as they relax. The effective screening length is ε₀ times the barrier's change over the displacement field's, and is negative where that bonding outweighs the imperfect screening.", "either_electrode": {"electron_barrier_with_the_polarisation_pointing_away_less_towards_it_eV": {"r²SCAN+rVV10": -0.08, "PBEsol": -0.03, "LDA": -0.02, "RPBE": -0.01, "TASK": -0.06, "the_methods_agree_in_sign": "too close to tell", "PBEsol_on_a_finer_k-mesh": -0.04}, "r²SCAN+rVV10_effective_screening_length_A": -0.004}}, "polarised_upwards": {"outcome": "It stays polar, with 101% of the bulk's polarisation across its middle.", "between_the_outermost_cation_planes_A": 34.17, "barriers_at_the_bottom_and_top_eV": {"HSE06's edges on r²SCAN+rVV10's line-up": {"for_electrons": [1.5, 1.58], "for_holes": [2.01, 1.93]}, "r²SCAN+rVV10": {"for_electrons": [1.19, 1.27], "for_holes": [1.61, 1.53]}, "PBEsol": {"for_electrons": [1.02, 1.05], "for_holes": [1.37, 1.34]}, "LDA": {"for_electrons": [0.97, 0.99], "for_holes": [1.36, 1.34]}, "RPBE": {"for_electrons": [1.05, 1.07], "for_holes": [1.43, 1.42]}, "TASK": {"for_electrons": [1.4, 1.46], "for_holes": [2.0, 1.95]}, "PBEsol_on_a_finer_k-mesh": {"for_electrons": [1.02, 1.06], "for_holes": [1.37, 1.33]}}, "upward_field_in_the_film_MV_per_cm": {"r²SCAN+rVV10": 0.2, "PBEsol": 0.1, "LDA": 0.1, "RPBE": 0.0, "TASK": 0.2}, "r²SCAN+rVV10_in_the_middle": {"upward_polarisation_of_its_structure_at_no_field_uC_per_cm2": 85.1, "upward_displacement_field_uC_per_cm2": 85.3, "strain_across_the_film_percent": 0.1}, "r²SCAN+rVV10_cation_planes_from_the_bottom": {"height_A": [0.0, 1.96, 4.3, 6.2, 8.55, 10.46, 12.81, 14.72, 17.07, 18.98, 21.34, 23.24, 25.6, 27.5, 29.84, 31.73, 34.17], "cations'_offset_above_their_layer's_anions_A": [0.91, 0.4, 0.47, 0.36, 0.49, 0.36, 0.49, 0.36, 0.49, 0.36, 0.49, 0.36, 0.48, 0.36, 0.47, 0.36, 0.54], "that_offset_in_the_bulk_A": [0.48, 0.36, 0.48, 0.36, 0.48, 0.36, 0.48, 0.36, 0.48, 0.36, 0.48, 0.36, 0.48, 0.36, 0.48, 0.36, 0.48], "states_at_the_Fermi_level_per_eV_and_cation": [0.12, 0.028, 0.0034, 0.00063, 0.00011, 1.6e-05, 7e-06, 8.1e-07, 6.5e-07, 1.2e-06, 1.9e-06, 2.2e-05, 5.6e-05, 0.00069, 0.0031, 0.028, 0.17], "cations'_mean_Bader_charge_e": [1.29, 2.43, 1.39, 2.45, 1.4, 2.45, 1.4, 2.45, 1.4, 2.45, 1.4, 2.45, 1.4, 2.45, 1.4, 2.46, 0.94]}, "r²SCAN+rVV10_interfaces": {"bottom": {"outermost_cations_to_the_electrode's_first_plane_A": 2.65, "that_plane's_buckling_A": 0.52, "outermost_non-metals'_heights_beyond_those_cations_A": {"O": [0.3, 1.51]}, "contacts_from_the_film_to_the_electrode": [{"pair": "O–Rh", "per_nm2": 15.7, "shortest_and_mean_A": [1.95, 2.14]}, {"pair": "Pb–Rh", "per_nm2": 12.6, "shortest_and_mean_A": [3.01, 3.03]}], "this_face_has_reacted": "The electrode took 1 of the film's O in each cell, against 2 of its cations in a plane.", "Bader_charge_of_the_electrode's_nearer_half_e_per_nm2": 2.02, "outermost_non-metals'_mean_Bader_charges_e": {"O": -1.06}, "search": "PET-MAD relaxed 2 structures, and DFT tried 2. In J/m² over the chosen one, as the mean of both polarities, they had 0.00, 0.18 in r²SCAN+rVV10, roughly, and 0.00, 0.20 on PET-MAD."}, "top": {"outermost_cations_to_the_electrode's_first_plane_A": 2.31, "that_plane's_buckling_A": 0.94, "outermost_non-metals'_heights_beyond_those_cations_A": {"O": [-0.69, -0.4]}, "contacts_from_the_film_to_the_electrode": [{"pair": "O–Rh", "per_nm2": 3.1, "shortest_and_mean_A": [2.0, 2.0]}, {"pair": "Pb–Rh", "per_nm2": 25.2, "shortest_and_mean_A": [2.76, 3.03]}], "Bader_charge_of_the_electrode's_nearer_half_e_per_nm2": -1.19, "outermost_non-metals'_mean_Bader_charges_e": {"O": -1.15}, "search": "PET-MAD relaxed 2 structures, and DFT tried 2. In J/m² over the chosen one, as the mean of both polarities, they had 0.00, 0.18 in r²SCAN+rVV10, roughly, and 0.00, 0.20 on PET-MAD."}}, "r²SCAN+rVV10_structure": {"formula": "O50Pb18Ti8Zr8Rh25", "cell_A": [[5.64, 0.0, 0.0], [0.0, 5.64, 0.0], [-1.128, 2.256, 47.364]], "only_these_atoms_are_printed": "those from 0.7 Å inside the outermost cations' planes to 3.7 Å outside", "atoms_x_y_z_A": "Rh 5.02 1.03 -2.77; Rh 3.94 3.35 -2.75; Rh 1.69 2.13 -2.74; Rh 0.60 4.43 -2.72; Rh 2.80 5.57 -2.25; O 0.01 2.76 -1.51; O 2.91 0.03 -0.30; Pb 5.60 0.01 0.00; Pb 2.83 2.81 0.00; O 0.12 2.97 33.48; O 2.66 0.05 33.77; Pb 5.57 5.45 34.16; Pb 2.58 2.77 34.17; Rh 2.83 5.56 35.75; Rh 3.95 3.40 36.64; Rh 4.98 1.03 36.66; Rh 0.68 4.44 36.66; Rh 1.71 2.06 36.69"}}, "notes_on_the_results": {"doubts": ["In this stack, the bottom face reacted in the search and isn't abrupt, as the electrode took 1 of the film's O in each cell, against 2 of its cations in a plane."]}, "run_times": ["r²SCAN+rVV10 relaxation of the film's bulk crystal in VASP (10 atoms): 1,257 s on 32 vCPUs (AMD EPYC).", "r²SCAN+rVV10, PBEsol, LDA, RPBE, TASK band edges of the film's bulk crystal in VASP (10 atoms): 85 s on 32 vCPUs (Intel Xeon).", "r²SCAN+rVV10, HSE06 band edges of the film's bulk crystal in VASP (10 atoms): 693 s on 32 vCPUs (Intel Xeon).", "r²SCAN+rVV10 Berry phases and PBEsol optical permittivity of the film's bulk crystal in VASP (10 atoms): 936 s on 32 vCPUs (AMD EPYC).", "r²SCAN+rVV10 relaxation of an electrode's bulk crystal in VASP (4 atoms): 387 s on 16 vCPUs (AMD EPYC).", "search for an interface's structure with the learned potential PET-MAD, 2 runs (59 atoms): 41 to 44 s each on 8 vCPUs (AMD EPYC).", "first relaxation of a capacitor with the learned potential PET-MAD, 3 runs (69 to 109 atoms): 12 to 21 s each on 8 vCPUs (AMD EPYC, Intel Xeon).", "r²SCAN+rVV10 relaxation of a capacitor in VASP, with steps from PET-MAD, 4 runs (69 to 109 atoms): 3,338 to 13,489 s each on 32 vCPUs (AMD EPYC, Intel Xeon).", "r²SCAN+rVV10 single point of a capacitor in VASP, with Bader charges by critic2 (109 atoms): 2,714 s on 32 vCPUs (Intel Xeon).", "PBEsol, LDA, RPBE single points of a capacitor in VASP (109 atoms): 2,504 s on 32 vCPUs (AMD EPYC).", "PBEsol single point of a capacitor in VASP (109 atoms): 3,136 s on 32 vCPUs (AMD EPYC).", "r²SCAN+rVV10 single point of a capacitor with spin in VASP, with no result as it ran out of memory: 926 s on 32 vCPUs (AMD EPYC).", "r²SCAN+rVV10 single point of a capacitor with spin in VASP (109 atoms): 5,340 s on 60 vCPUs (AMD EPYC).", "TASK single point of a capacitor in VASP (109 atoms): 2,223 s on 32 vCPUs (Intel Xeon).", "r²SCAN+rVV10 band edges and Berry phase of a crystal that repeats the film's middle in VASP (10 atoms): 110 s on 32 vCPUs (AMD EPYC)."]}